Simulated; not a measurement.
{"formula": "CdS", "space_group": "P6_3mc", "property": "point defect", "of": {"defect": "Cd on S's site", "site": ["S", "2b", "1/3", "2/3", 0.2917]}, "method": {"name": "r²SCAN+rVV10 supercell at one k-point, searched from several starting structures in PBEsol, corrected for its size, and set against HSE06's band edges", "program": "VASP 6.6.1, with our DFT code for the band edges and the permittivity, and pydefect 0.10.1 for the correction"}, "notes": ["Charges from +2 to −4 were calculated, in a supercell of 84 atoms whose images lie 11.0 Å apart. There, at one mean-value k-point, away from Γ, VASP relaxed 25 defect structures with PBEsol, and then, with r²SCAN+rVV10, the best at each charge that the defect held. A relaxation stops, often at its first step in the second functional, once it is predicted to gain under 4 meV more in the first or 8 meV in the second, and that gain is counted. One that runs out of steps may have up to 50 meV left. The size correction (after Kumagai and Oba) uses a static permittivity of 8.8 to 8.9 by axis. Of three sites it is on the one that is lowest at a charge of −4, by 0.06 and 0.22 eV in PBEsol. Its other charges were started only there, and on another site its levels may differ.", "Only the nearest neighbours are listed, so longer bonds may be left out.", "The remaining notes are on the crystal's structure and ground state.", "A crystal with this formula and space group has been made, but this one began from another, predicted structure, and needn't have the same arrangement of atoms.", "The gap in r²SCAN+rVV10 is typically 20 to 30% too narrow, by our tests."], "caution": "Some of these results are doubtful; see the notes after them.", "structure": {"cell": {"a": 4.139, "c": 20.245}, "sites": [["Cd", "2a", 0, 0, 0], ["Cd", "2b", "1/3", "2/3", 0.1665], ["Cd", "2b", "1/3", "2/3", 0.8332], ["S", "2a", 0, 0, 0.1252], ["S", "2b", "1/3", "2/3", 0.2917], ["S", "2b", "1/3", "2/3", 0.9584]], "relaxed_in": "r²SCAN+rVV10", "starting_structure": "a calculated one from the Alexandria database"}, "values": {"host_band_gap_eV": 2.17, "stable_charges": [2, 0], "further_charges_may_be_stable": true, "transition_levels": [{"charges": "+2/0", "above_valence_band_eV": 1.66, "below_conduction_band_eV": 0.51}], "formation_energy_with_fermi_level_at_valence_band_top_eV": {"+2": -0.84, "0": 2.49, "-1": 5.04}, "formation_energy_with_fermi_level_in_mid_gap_eV": 1.33, "growth_for_these_energies": {"favours_the_defect": "most", "chemical_potentials_from_elements_at_0_K_eV": {"Cd": 0.0, "S": -1.57}, "in_equilibrium_with": ["elemental Cd"]}, "opposite_growth": {"chemical_potentials_from_elements_at_0_K_eV": {"Cd": -1.57, "S": 0.0}, "in_equilibrium_with": ["elemental S"], "adds_to_formation_energy_eV": 3.14}}, "ground_state": {"method": "r²SCAN+rVV10", "program": "our DFT code", "energy_above_hull_meV_per_atom": 0, "magnetic_order": "none"}, "notes_on_the_results": {"notes": ["Aligned by the mean electrostatic potential, HSE06's valence-band top lies 0.37 eV below r²SCAN+rVV10's, and its conduction-band bottom 0.26 eV above r²SCAN+rVV10's, whose gap is 1.53 eV with the supercell's settings. Unless it is said below, a deep level stays put while those edges move, so its depth changes by that edge's shift.", "The level (+2/0) is where those two charges cross, but the charge +1 may be stable between them, since the search for a trapped electron found only one that has at most a quarter of its orbital on any one atom, and whose depth this method can't give. Such a carrier can still be a small polaron that one atom shares with its neighbours. By r²SCAN or r²SCAN+rVV10, with the self-interaction taken out, most that we examined had over two thirds of their orbital on seven atoms. The charge of 0 may not be stable at all, since the state at a charge of +1 may lie lower. No negative state was found to be stable in the gap (though the crossing (0/−1) lies only 0.38 eV inside the conduction band).", "At a charge of 0, it has 4 Cd at 2.73 to 2.81 Å, where S had 4 Cd at 2.53 Å, and lies 0.5 Å off the site, and 3 Cd atoms have moved 0.6 to 0.7 Å off their sites. At a charge of +2, it has 4 Cd at 3.05 to 3.19 Å, where S had 4 Cd at 2.53 Å, and lies 0.4 Å off the site, and one Cd atom has moved 1.0 Å away from the defect's site.", "These further numbers aren't settled. A state at a charge of +1 isn't counted, since a carrier might trap itself more deeply. If it is counted, then by r²SCAN+rVV10's own states, at +2, +1, 0, −1, −2 and −4, the metastable (+2/+1) lies 0.49 eV below the conduction-band bottom. At a charge of +1 the search for a trapped electron found one that is bound by 0.59 eV, but only 21% of it lies on its leading atom. The distortion that traps the electron costs 0.56 eV, so that its light would peak at 1.03 eV.", "These numbers aren't settled, and are only for information. With the Fermi level at the valence-band top, the formation energy came out at 8.42 eV at a charge of −2.", "With the Fermi level less than 0.42 eV above the valence-band top its energy is below zero, so it would form until it had pushed the Fermi level back."], "on_the_method": {"known_error": "This sort of defect wasn't checked systematically, but donors' levels deeper than 0.1 eV were 0.4 eV from measured ones on average, and anion vacancies' 0.6 eV; formation energies were 0.5 eV off for Schottky and Frenkel pairs, nearly all in halides, and a like calculation of neutral oxygen vacancies was 0.8 eV off."}}, "run_times": {"this_property": ["Our DFT code, r²SCAN single point, 2 runs (12 atoms): 14 s (72 k-points) and 17 s (162 k-points) on 4 vCPUs (Intel Xeon).", "Our DFT code, r²SCAN single point with band energies, 2 runs (12 atoms, 72 k-points): 14 s (bands at 3 k-points) and 25 s (bands at 32 k-points) on 4 vCPUs (Intel Xeon).", "Our DFT code, HSE06 single point (12 atoms, 72 k-points): 48 s on 16 vCPUs (AMD EPYC).", "Our DFT code, r²SCAN single point with band energies (12 atoms, 98 k-points, bands at 4 k-points): 17 s on 4 vCPUs (AMD EPYC).", "Our DFT code, r²SCAN DFPT Γ-point phonons, permittivity and Born charges with their ground state (12 atoms, 98 k-points, 200-point k-mesh for the density and further k-points of its own for the field's response): 59 s on 16 vCPUs (AMD EPYC).", "pydefect, finite-size charge corrections, 33 runs: 2 to 7 s each on 4 vCPUs (AMD EPYC), summing to 84 s.", "Its runs, timed or not, include those on the perfect crystal, and any on an element, but not those behind its hull of competing phases."]}}